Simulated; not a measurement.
{"formula": "VIr5Al4", "space_group": "P4/mmm", "property": "electric field gradients and quadrupole couplings", "method": {"name": "r²SCAN", "program": "dft", "known_error": "These runs use the DFT code's usual PAW data, as the ground state did."}, "notes": ["The gradients are for atoms at rest. Vzz is the tensor's principal value of largest size. A coupling is the size of eQVzz/h, for the isotope's tabulated quadrupole moment Q (Stone, IAEA, INDC(NDS)-0833, 2021). A site's number counts its element's sites in the structure's order.", "Spin–orbit coupling is left out, which can move the gradients at and beside Ir. In our tests it moved some heavy elements' by next to nothing, and Bi's in Bi₂Se₃ by over half.", "The gradients are those of the magnetic state, whose order, uneven filling of the orbitals or slight distortion can give a site a gradient or an asymmetry that the structure's symmetry forbids. Where it makes a site's atoms differ, the largest is given. An NQR line leaves out the hyperfine field of that order, which would split it.", "The remaining notes are on the crystal's structure and ground state.", "r²SCAN can give a metal moments that are too large, or that the real one lacks, and can choose the wrong order."], "caution": "Some of these results are doubtful; see the notes after them.", "structure": {"cell": {"a": 2.924, "c": 15.806}, "sites": [["V", "1a", 0, 0, 0], ["Ir", "1d", 0.5, 0.5, 0.5], ["Ir", "2h", 0.5, 0.5, 0.1105], ["Ir", "2h", 0.5, 0.5, 0.3073], ["Al", "2g", 0, 0, 0.207], ["Al", "2g", 0, 0, 0.4026]], "relaxed_in": "r²SCAN", "starting_structure": "a calculated one from the Alexandria database"}, "values": {"sites": {"V": {"Vzz_1e21_V_per_m2": 1.04, "asymmetry": 0.09, "isotope": "51V", "quadrupole_coupling_size_MHz": 1.31, "highest_NQR_line_MHz": 0.281}, "Ir1": {"Vzz_1e21_V_per_m2": 10.5, "asymmetry": 0.03, "Vzz_axis": "along c", "isotope": "191Ir", "quadrupole_coupling_size_MHz": 207, "highest_NQR_line_MHz": 104}, "Ir2": {"Vzz_1e21_V_per_m2": 5.62, "asymmetry": 0.0, "Vzz_axis": "along c", "isotope": "191Ir", "quadrupole_coupling_size_MHz": 111, "highest_NQR_line_MHz": 55.5}, "Ir3": {"Vzz_1e21_V_per_m2": 10.7, "asymmetry": 0.04, "Vzz_axis": "along c", "isotope": "191Ir", "quadrupole_coupling_size_MHz": 211, "highest_NQR_line_MHz": 105}, "Al1": {"Vzz_1e21_V_per_m2": -0.25, "asymmetry": 0.04, "isotope": "27Al", "quadrupole_coupling_size_MHz": 0.89, "highest_NQR_line_MHz": 0.267}, "Al2": {"Vzz_1e21_V_per_m2": 0.01}}}, "ground_state": {"method": "r²SCAN", "program": "dft", "energy_above_hull_meV_per_atom": 15, "magnetic_order": "antiferromagnetic"}, "notes_on_the_results": {"notes": ["At Ir1, a coarser mesh of k-points changes the gradient by 6%.", "At Ir2, a coarser mesh of k-points changes the gradient by 9%.", "At Ir3, a coarser mesh of k-points changes the gradient by 7%.", "By Löwdin's projections in the DFT code, Ir1's d orbitals hold 8.19 electrons, and dxy + dx²−y² − (dxz + dyz)/2 − dz² is +0.01, with z along the axis of Vzz; Ir2's d orbitals hold 8.09 electrons, and dxy + dx²−y² − (dxz + dyz)/2 − dz² is −0.09, with z along the axis of Vzz; Ir3's d orbitals hold 8.20 electrons, and dxy + dx²−y² − (dxz + dyz)/2 − dz² is −0.01, with z along the axis of Vzz. These counts move charge from anions to cations, so they compare only between sites with like neighbours, and to about 0.03 electron. A positive imbalance makes Vzz more positive, but uneven p orbitals, which aren't counted, often outweigh it.", "The gradient at Ir1, Ir2 and Ir3 is less sure than the known error says.", "At V, Al1 and Al2, a coarser mesh of k-points may change the gradient by up to a quarter, or by 0.04 × 10²¹ V/m² where it is small.", "At Al2 the asymmetry comes out as 0.97, and 27Al's coupling and highest NQR line as 0.037 and 0.01 MHz. Only Vzz is given as a value, and it shows only that the gradient is near zero, since in a metal so small a one may be mostly the k-mesh's noise.", "Where the asymmetry is near 1, Vzz's sign and axis say little.", "The remaining notes are on the crystal's structure and ground state.", "In its magnetic order, a distortion shifts atoms by up to 0.04 Å, which is averaged out in the structure that is given."]}, "run_times": {"this_property": ["r²SCAN single point with electric field gradients (40 atoms, 210 k-points, spin-polarised): 5.2 min on 16 vCPUs (Intel Xeon).", "r²SCAN single point with electric field gradients on a coarser k-mesh as a check (40 atoms, 96 k-points, spin-polarised): 2.4 min on 16 vCPUs (Intel Xeon).", "r²SCAN single point (40 atoms, 200 k-points, spin-polarised): 4.4 min on 16 vCPUs (AMD EPYC).", "Together these used 3.2 vCPU-hours."]}}